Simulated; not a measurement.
{"subject": "Diffusion of one Ru adatom on Ta(110) under 3% of biaxial tension", "series": ["Adatoms on Ta(110) under 3% of biaxial tension, in which the adatom changes", "Ru adatoms on Ta(110), under strain, in which the biaxial strain changes"], "substrate": "The cell has Ta₆₄ and one adatom, in 11.75 × 11.75 Å at 109°, and is 22.5 Å high. It was cut from the bcc crystal (a = 3.294 Å in r²SCAN+rVV10), with close-packed rows along x, and its lowest 32 atoms are held. The clean slab was relaxed in each semilocal method, also from one random shake, which found nothing lower by over 0.02 eV. No other reconstruction was tried, whatever the real face does.", "method": {"r²SCAN+rVV10": "Plane-wave PAW in the DFT code, with a cutoff of 450 eV (the middle of a smooth one), 3 × 3 k-points centred on Γ, Gaussian smearing of 0.15 eV extrapolated to zero, and a dipole correction. Sites and saddles were run without spin, unless a test of each found a lower magnetic state. Each site and saddle is converged to 0.03 eV/Å on DFT's own forces, and each saddle's DFT curvature along its path is negative or nearly zero, unless a doubt says otherwise. Forces had an SCF tolerance of 1e-6 eV an atom, which is looser than the default. Each energy had the default, and the program's search for lower electronic states.", "PBEsol": "Converged in the same way at its own lattice constant (-0.4%), with a cutoff of 420 eV. Its points began at r²SCAN+rVV10's, and it had no search of its own for other sites or paths.", "RPBE": "Converged in the same way at its own lattice constant (+1.4%), with a cutoff of 420 eV. Its points began at r²SCAN+rVV10's, and it had no search of its own for other sites or paths.", "search": "The learned potential PET-MAD-S v1.6.0, corrected to this case's 12 r²SCAN+rVV10 points, proposed the structures. From 7 unlike places it found 1 site and traced 2 paths between sites, and 1 exchange with one surface atom, of which DFT followed the lowest if it came within about 0.6 eV of the hops. Every energy here is DFT's, but which sites a saddle joins, and the stability of each point in other directions, rest on that corrected potential. An exchange that DFT didn't follow can still end far below the adatom's lowest site.", "left_out": "The energies have no zero-point or thermal part, and no spin–orbit coupling. The cell is neutral, and the surface has no defects but those named."}, "known_errors": ["No measurement on a strained, capped, alloyed or partly covered metal was compared. Against 87 measured barriers on flat faces, mostly of metals, r²SCAN+rVV10's median error is 26% (0.08 eV), more often too high than too low, which misses our mark of 20%. Between cases that share an adatom or a substrate and differ by over 0.1 eV, it has the right order in 169 of 186 pairs, with a mean error of 47% of the mean difference. The measurements have errors too, and those of different laboratories sometimes differ severalfold. On the 67 that all three have, the median errors are 25% in r²SCAN+rVV10, 26% in PBEsol and 19% in RPBE.", "Against 26 measured adsorption energies of metal atoms, nearly all on metals, r²SCAN+rVV10's median error is 26% (0.53 eV; always guessing the measured median gives 15%), and it binds too strongly in 21. That misses our mark of 10%.", "A harder search from other starts, begun on another potential, was made for 24 random cases of this sort. It changed none of 31 barriers by over 0.03 eV, and 2 more had a value in only one of the searches. Rearranged structures are only met by chance, and it met one over 0.1 eV below the usual search's lowest in 1 of those cases. In one its lowest site was 1.6 eV (20%) higher.", "In 15 random cases on flat metals, two more layers with a finer k-mesh and more vacuum changed barriers by a mean of 0.01 eV (2% of their mean size) and at most 0.03 eV, and adsorption energies by a mean of 0.04 eV (1% or less of their mean size) and at most 0.14 eV. In 1 case the larger cell gave no barrier. In one more the two cells' lowest sites were unlike structures, 2.8 eV apart.", "In 11 random cases on flat metals, a wider cell changed barriers by a mean of 0.01 eV (3% of their mean size) and at most 0.07 eV, and adsorption energies by a mean of 0.04 eV (1% of their mean size) and at most 0.11 eV. In one more the two cells' lowest sites were unlike structures, 1.1 eV apart."], "meanings": "An adsorption energy is from the clean slab and the free atom, and is negative where the atom binds. A barrier for hopping is the highest saddle on the lowest route that was found from the adatom's lowest site to a copy of it, less that site's energy. A structure counts as rearranged, and not as a site, if an atom of the slab has left its place, or if the adatom lies over 2 Å below where it would touch the slab from above (by covalent radii).", "energies_eV": {"barrier for hopping, in the easiest direction": {"r²SCAN+rVV10": 0.721, "PBEsol": 0.749, "RPBE": 0.685}, "adsorption energy": {"r²SCAN+rVV10": -6.898, "PBEsol": -7.759, "RPBE": -6.399}}, "agreement_between_methods": ["The barrier for hopping spans 0.064 eV among these 3 methods, or 9% of their mean size.", "The adsorption energy spans 1.360 eV among these 3 methods, or 19% of their mean size.", "They agree on the sign of each energy that more than one of them gives."], "rates_per_second": {"about": "At 25, 100, 250 and 400 °C, for crossing one copy of that saddle from the site that its barrier counts from, by transition-state theory with no tunnelling or recrossing. Every method takes r²SCAN+rVV10's prefactors, which treat the adatom alone, on a held slab, as a quantum harmonic oscillator. The prefactors haven't been checked against measurements, and an error of 0.1 eV in a barrier changes a rate 49-fold at 25 °C and 5.6-fold at 400 °C.", "hopping, in the easiest direction": {"prefactor": "1.5e12, 1.5e12, 1.5e12, 1.5e12 (from vibrations of 1.5, 4.4 and 6.6 THz at the site, and 4.2 and 6.9 THz across the saddle)", "r²SCAN+rVV10": "9.8e-1, 2.7e2, 1.7e5, 6.0e6", "PBEsol": "3.3e-1, 1.2e2, 9.1e4, 3.7e6", "RPBE": "4.0e0, 8.4e2, 3.8e5, 1.1e7", "fastest_over_slowest": "12, 7.3, 4.1, 3"}}, "routes_in_r²SCAN+rVV10": {"barrier for hopping, in the easiest direction": "Routes of this height span the whole plane. On the corrected potential one of them has 1 move, of 2.9 Å, and advances by (-2.9, 0.0) Å."}, "sites_and_saddles_in_r²SCAN+rVV10": {"lowest site": {"place": "a long bridge (the lattice's own site)", "nearest_neighbours_A": "2 Ta at 2.41, 2 Ta at 2.81", "height_over_the_clean_slab's_outermost_atom_A": 1.66, "most_displaced_atom_of_the_slab": "Ta, by 0.12 Å", "adatom's_Bader_charge_e": -1.03, "adatom's_Hirshfeld_moment_muB": 0.0, "change_in_the_work_function_eV": -0.25, "atoms_around_the_adatom_A": "Ru 0.00 0.00 0.00; Ta 1.00 1.41 -1.69; Ta -0.99 -1.41 -1.69; Ta -1.91 1.35 -1.55; Ta 1.92 -1.36 -1.55; Ta 0.00 0.00 -3.88"}, "saddle of the hop": {"energy_over_the_lowest_site_eV": 0.721, "place": "a short bridge", "nearest_neighbours_A": "2 Ta at 2.36", "height_over_the_clean_slab's_outermost_atom_A": 1.76, "most_displaced_atom_of_the_slab": "Ta, by 0.22 Å", "adatom's_Bader_charge_e": -0.93, "adatom's_Hirshfeld_moment_muB": 0.0, "change_in_the_work_function_eV": -0.24, "adatom's_rough_share_of_the_motion_along_the_path": 0.89, "atoms_around_the_adatom_A": "Ru 0.00 0.00 0.00; Ta 0.59 -1.44 -1.78; Ta -0.58 1.44 -1.78; Ta -2.29 -1.28 -1.65; Ta 2.29 1.28 -1.65; Ta -3.53 1.41 -1.74; Ta 3.53 -1.41 -1.74; Ta -1.48 -0.02 -3.94; Ta 1.48 0.02 -3.94"}}, "clean_surface": {"work_function_eV": {"r²SCAN+rVV10": 4.86, "PBEsol": 4.77, "RPBE": 4.53}, "top_layer's_d_band_centre_from_the_Fermi_level_eV": {"r²SCAN+rVV10": {"Ta": 1.22}}}, "free_atom": {"moment_muB": {"r²SCAN+rVV10": 4.0, "PBEsol": 4.0, "RPBE": 4.0}}, "run_times": ["r²SCAN+rVV10 relaxation of a bulk metal in the DFT code (1 atoms): 12 s on 8 vCPUs (AMD EPYC).", "r²SCAN+rVV10 relaxation of a clean slab (64 atoms): 2,975 s on 16 vCPUs (AMD EPYC).", "search for sites and paths on the learned potential PET-MAD-S v1.6.0 (65 atoms): 146 s on 8 vCPUs (AMD EPYC).", "r²SCAN+rVV10 single points that steer the search in the DFT code, 3 runs (65 atoms): 109 to 1,822 s each on 16 vCPUs (AMD EPYC, Intel Xeon).", "search for sites and paths on the learned potential PET-MAD-S v1.6.0, corrected to the DFT points so far, 2 runs (65 atoms): 199 to 209 s each on 8 vCPUs (AMD EPYC).", "r²SCAN+rVV10 points that settle a minimum, and its search for lower states, in the DFT code (65 atoms): 13,503 s on 16 vCPUs (Intel Xeon).", "r²SCAN+rVV10 points that settle a saddle, and its search for lower states, in the DFT code (65 atoms): 11,255 s on 16 vCPUs (Intel Xeon).", "r²SCAN+rVV10 single point of a clean slab, with the search for lower states, in the DFT code (64 atoms): 5,454 s on 16 vCPUs (Intel Xeon).", "r²SCAN+rVV10 states of a free atom in the DFT code (1 atoms): 40 s on 8 vCPUs (AMD EPYC).", "r²SCAN+rVV10 single points for the adatom's vibrations in the DFT code, 2 runs (65 atoms): 544 to 714 s each on 16 vCPUs (Intel Xeon, Intel Xeon 6975P-C).", "PBEsol relaxation of a bulk metal in the DFT code (1 atoms): 8 s on 8 vCPUs (AMD EPYC).", "PBEsol relaxation of a clean slab, 2 runs (64 atoms): 25 to 682 s each on 16 vCPUs (AMD EPYC, Intel Xeon).", "PBEsol single point of a clean slab, with the search for lower states, in the DFT code (64 atoms): 554 s on 16 vCPUs (AMD EPYC).", "PBEsol states of a free atom in the DFT code (1 atoms): 14 s on 8 vCPUs (AMD EPYC).", "PBEsol points that settle a minimum, and its search for lower states, in the DFT code (65 atoms): 842 s on 16 vCPUs (Intel Xeon).", "PBEsol points that settle a saddle, and its search for lower states, in the DFT code (65 atoms): 580 s on 16 vCPUs (AMD EPYC).", "RPBE relaxation of a bulk metal in the DFT code (1 atoms): 9 s on 8 vCPUs (AMD EPYC).", "RPBE relaxation of a clean slab, 2 runs (64 atoms): 85 to 643 s each on 16 vCPUs (AMD EPYC, Intel Xeon).", "RPBE single point of a clean slab, with the search for lower states, in the DFT code (64 atoms): 611 s on 16 vCPUs (AMD EPYC).", "RPBE states of a free atom in the DFT code (1 atoms): 16 s on 8 vCPUs (AMD EPYC).", "RPBE points that settle a minimum, and its search for lower states, in the DFT code (65 atoms): 733 s on 16 vCPUs (Intel Xeon).", "RPBE points that settle a saddle, and its search for lower states, in the DFT code (65 atoms): 940 s on 16 vCPUs (Intel Xeon)."]}